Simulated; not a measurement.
{"formula": "MnGe3Cl8", "space_group": "P1", "property": "relaxed structure and formation energy", "method": {"name": "r²SCAN+U+rVV10 (U = 1.7 eV on Mn)", "program": "dft", "known_error": "On oxides and halides with a U in our tests, it missed measured formation enthalpies by 0.03 eV per atom and volumes by 2% on average. Its competing phases and elements may have used any of our builds. Put on one zero, their energies agreed within 0.13 meV per atom in nine of ten, but about one magnetic run in fifty ended in another state."}, "notes": ["A learned potential took the relaxation's first steps, and DFT finished it. No distortion of lower symmetry was looked for, except any that an order of spins or orbitals brings, so the crystal may be unstable against one.", "The hull is built from a list of measured and predicted phases of these elements, in the same method. Most of those were relaxed by a learned potential and then loosely by DFT, which in a few left the potential's cell as it was.", "The energies of the metals with a U, and of O₂, F₂ and Cl₂, each have a shift that is fitted to measured formation enthalpies.", "A label such as Ge1 counts that element's sites, in the structure's order.", "The formation energy is relative to Mn's fitted energy, diamond Ge and Cl₂'s fitted energy.", "Our list of phases has no other structure of this formula, so none was compared.", "Its gap is called direct or indirect in the zone of the magnetic cell, which is twice as large as the crystal's primitive cell and folds its bands.", "In our tests on five chlorides and bromides, the gap in r²SCAN with a U was up to 1.5 eV too narrow.", "r²SCAN+U+rVV10 can choose the wrong magnetic order, or give one to a crystal that really has none."], "caution": "Some of these results are doubtful; see the notes after them.", "values": {"formation_energy_eV_per_atom": -1.027, "energy_above_hull_meV_per_atom": 47, "band_gap_eV": 3.28, "gap_is_direct": true, "least_direct_gap_eV": 3.28, "density_g_per_cm3": 2.98, "volume_Å3_per_atom": 25.83, "magnetic_order": "antiferromagnetic", "kind_of_order_is_decided_in_this_method": true, "net_moment_μB_per_formula_unit": 0.0, "dimensions_of_bonding": 3, "is_polar": true, "nearest_neighbours_Å": {"Ge–Cl": 2.32, "Mn–Cl": 2.48}, "neighbours": {"Mn": "6 Cl at 2.48 to 2.64 Å [MnCl₆ octahedron, angles 82 to 99°]", "Ge1": "6 Cl at 2.36 to 2.92 Å [GeCl₆ octahedron, uneven bonds, angles 79 to 109°]", "Ge2 and Ge3": "3 Cl at 2.32 to 2.39 Å [GeCl₃ trigonal pyramid]", "Cl1, Cl2 and Cl8": "1 Ge at 2.33 to 2.39 Å and 1 Mn at 2.48 to 2.54 Å (Ge–Cl–Mn 105 to 122°)", "Cl3 and Cl4": "2 Ge (1 at 2.32 to 2.36 and 1 at 2.68 to 2.80 Å) (99 to 114° apart)", "Cl5": "2 Mn at 2.60 and 2.64 Å and 1 Ge at 2.68 Å", "Cl6": "2 Ge at 2.35 and 2.55 Å (120° apart)", "Cl7": "2 Ge at 2.36 and 2.92 Å and 1 Mn at 2.57 Å"}, "shortest_distances_of_other_pairs_Å": {"Mn–Ge": 3.8, "Ge–Ge": 3.83}, "lowest_mixture_of_other_formulas": [{"formula": "GeCl4", "space_group": "P2_1/c", "share_of_atoms": 0.625, "formation_energy_eV_per_atom": -1.065, "structure_is_from": "the Materials Project"}, {"formula": "MnCl2", "space_group": "R-3m", "share_of_atoms": 0.25, "formation_energy_eV_per_atom": -1.635, "structure_is_from": "the Materials Project"}, {"formula": "Ge", "share_of_atoms": 0.125}], "energy_above_that_mixture_meV_per_atom": 47}, "structure": {"cell": {"a": 5.213, "b": 7.955, "c": 8.248, "alpha": 107.98, "beta": 95.92, "gamma": 103.91}, "sites": [["Mn", "1a", 0, 0, 0], ["Ge", "1a", 0.4349, 0.8954, 0.6212], ["Ge", "1a", 0.4729, 0.3353, 0.4261], ["Ge", "1a", 0.9953, 0.5604, 0.1867], ["Cl", "1a", 0.0594, 0.0922, 0.32], ["Cl", "1a", 0.1648, 0.3317, 1.0104], ["Cl", "1a", 0.2563, 0.5248, 0.5964], ["Cl", "1a", 0.438, 0.7625, 0.2809], ["Cl", "1a", 0.5007, 1.0056, 0.9677], ["Cl", "1a", 0.6127, 0.233, 0.6495], ["Cl", "1a", 0.8829, 0.8821, 0.6666], ["Cl", "1a", 0.8863, 0.663, 0.9597]], "relaxed_in": "r²SCAN+U+rVV10 (U = 1.7 eV on Mn)", "before_relaxation": {"source": "a calculated one from the Alexandria database", "space_group": "P1", "cell": {"a": 5.519, "b": 8.058, "c": 8.956, "alpha": 108.65, "beta": 99.02, "gamma": 102.9}, "sites": [["Mn", "1a", 0, 0, 0], ["Ge", "1a", 0.3556, 0.869, 0.6428], ["Ge", "1a", 0.4227, 0.3571, 0.452], ["Ge", "1a", 0.9198, 0.5321, 0.1706], ["Cl", "1a", 0.0248, 0.1182, 0.2937], ["Cl", "1a", 0.0761, 0.3152, 0.9895], ["Cl", "1a", 0.189, 0.5304, 0.6151], ["Cl", "1a", 0.3385, 0.7276, 0.3079], ["Cl", "1a", 0.4233, 0.9891, 0.9573], ["Cl", "1a", 0.5275, 0.2239, 0.635], ["Cl", "1a", 0.7967, 0.8672, 0.6918], ["Cl", "1a", 0.8354, 0.677, 0.9832]]}}, "notes_on_the_results": {"notes": ["The crystal's relaxation moved far from the starting structure.", "Through its 6 Cl, Mn shares edges with 2 Ge, and corners with 2 Mn (Mn–Cl–Mn 168°) and 3 Ge. Through its 6 Cl, Ge1 shares edges with 2 Mn, and corners with 5 Ge (Ge–Cl–Ge 99 to 162°). Through its 3 Cl, Ge2 shares corners with 1 Mn and 2 Ge (Ge–Cl–Ge 114 to 120°). Through its 3 Cl, Ge3 shares corners with 2 Mn and 1 Ge (Ge–Cl–Ge 99°).", "Occupations of the d shells' natural orbitals, out of 1 for each spin, with U = 1.7 eV on Mn: Mn, majority 1.00 × 3, 0.99 × 2 and minority 0.10, 0.08, 0.03, 0.02 × 2."]}, "run_times": {"relaxation_and_ground_state": ["The learned potential PET-OMat, first guess at the structure, which DFT may not use (12 atoms): 8 s on 4 vCPUs (Intel Xeon).", "r²SCAN+U+rVV10 single point, 23 runs (spin-polarised): from 10 s (24 atoms, 24 k-points, light settings) to 2.2 min (24 atoms, 64 k-points) on 16 vCPUs (Intel Xeon), summing to 10 min.", "r²SCAN+U+rVV10 relaxation, 2 runs (12 atoms, spin-polarised): 29 s (45 k-points, 5 steps) and 60 s (36 k-points, 11 steps) on 16 vCPUs (Intel Xeon).", "r²SCAN+U+rVV10 single point with band energies, 2 runs (24 atoms, 64 k-points, spin-polarised): 91 s (bands at 7 k-points) and 3.0 min (bands at 96 k-points) on 16 vCPUs (Intel Xeon).", "Together these used 4.3 vCPU-hours."]}}